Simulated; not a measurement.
{"formula": "SrCu3", "space_group": "P6_3/mmc", "property": "relaxed structure and formation energy", "method": {"name": "r²SCAN", "program": "dft", "known_error": "On alloys and other crystals with few anions or none in our tests, it missed measured formation enthalpies by 0.05 eV per atom and volumes by 1.5% on average. Its competing phases and elements may have used any of our builds. Put on one zero, their energies agreed within 0.13 meV per atom in nine of ten, but about one magnetic run in fifty ended in another state."}, "notes": ["A learned potential took the relaxation's first steps, and DFT finished it. No distortion of lower symmetry was looked for, except any that an order of spins or orbitals brings, so the crystal may be unstable against one.", "The hull is built from a list of measured and predicted phases of these elements, in the same method. Most of those were relaxed by a learned potential and then loosely by DFT, which in a few left the potential's cell as it was.", "In our tests the cohesive energies of 22 transition metals missed by 0.4 eV per atom on average, and a compound carries its elements' errors in proportion.", "The states at the Fermi level are averaged over about 0.1 eV.", "A label such as Cu1 counts that element's sites, in the structure's order.", "The formation energy is relative to fcc Sr (ferromagnetic in r²SCAN, unlike the real metal; the moments lower that metal by about 8 meV per Sr atom) and fcc Cu."], "caution": "Some of these results are doubtful; see the notes after them.", "values": {"formation_energy_eV_per_atom": -0.062, "energy_above_hull_meV_per_atom": 0, "cohesive_energy_eV_per_atom": 3.43, "band_gap_eV": 0.0, "states_at_fermi_level_per_eV_per_atom": 0.38, "unenhanced_sommerfeld_coefficient_mJ_per_K2_per_mol_of_atoms": 0.89, "density_g_per_cm3": 5.86, "volume_Å3_per_atom": 19.73, "magnetic_order": "none", "dimensions_of_bonding": 3, "is_polar": false, "nearest_neighbours_Å": {"Cu–Cu": 2.44, "Sr–Cu": 2.98}, "neighbours": {"Sr": "14 Cu (2 at 2.98, 6 at 3.30 and 6 at 3.56 Å)", "Cu1": "6 Cu at 2.44 Å and 6 Sr at 3.56 Å [distorted icosahedron]", "Cu2": "6 Cu (3 at 2.44 and 3 at 2.52 Å) and 4 Sr (1 at 2.98 and 3 at 3.30 Å)"}, "lowest_mixture_of_other_formulas": [{"formula": "SrCu5", "space_group": "P6/mmm", "share_of_atoms": 0.75, "formation_energy_eV_per_atom": -0.048, "structure_is_from": "the Materials Project"}, {"formula": "SrCu", "space_group": "P6_3/mmc", "share_of_atoms": 0.25, "formation_energy_eV_per_atom": -0.076, "structure_is_from": "the Materials Project"}], "energy_above_that_mixture_meV_per_atom": -7}, "structure": {"cell": {"a": 4.174, "c": 10.461}, "sites": [["Sr", "2c", "1/3", "2/3", 0.25], ["Cu", "2a", 0, 0, 0], ["Cu", "4f", "1/3", "2/3", 0.535]], "relaxed_in": "r²SCAN", "before_relaxation": {"source": "a calculated one from the Alexandria database", "space_group": "P6_3/mmc", "cell": {"a": 4.243, "c": 10.353}, "sites": [["Sr", "2c", "1/3", "2/3", 0.25], ["Cu", "2a", 0, 0, 0], ["Cu", "4f", "1/3", "2/3", 0.5378]]}}, "notes_on_the_results": {"notes": ["Another structure of this formula, one from OQMD in space group R-3m, lies 1 meV per atom below the crystal, which counts as a tie, and has nearly the same volume.", "No lower state came from starting with parallel spins."]}, "run_times": {"relaxation_and_ground_state": ["The learned potential PET-MAD, first guess at the structure, which DFT may not use (8 atoms): 16 s on 4 vCPUs (AMD EPYC).", "r²SCAN single point, 5 runs (8 atoms): from 11 s (324 k-points, light settings) to 17 s (720 k-points) on 4 vCPUs (AMD EPYC), summing to 66 s.", "r²SCAN relaxation (8 atoms, 324 k-points, 5 steps): 13 s on 4 vCPUs (AMD EPYC).", "r²SCAN relaxation (8 atoms, 720 k-points, 5 steps): 9 s on 16 vCPUs (AMD EPYC).", "r²SCAN single point with band energies (8 atoms, 400 k-points, bands at 138 k-points): 26 s on 4 vCPUs (AMD EPYC).", "Together these used 10 vCPU-minutes."]}}